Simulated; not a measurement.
{"step": "Ta(NH)Cl* + H* → Ta(NH)* + HCl*", "face": "ε-TaN(10-11)", "about": "Part of a network of reactions for the thermal atomic layer deposition of TaN on itself. The slab was cut from the crystal at rev-vdW-DF2's lattice (a = 5.210, c = 2.913 Å), and is 9.2 Å thick, with its lowest 58% of atoms held and N outermost. In rev-vdW-DF2 it had the lowest surface energy of 12 endings with the film's own formula, of 4 low-index faces that aren't polar, each in its smallest cell. In rev-vdW-DF2's tests of this slab with Cl, CO and an adatom, a finer k-mesh than the energies' moved an energy of adsorption by up to 0.02 eV (0.7%), a wider cell (where the site was the same) by 0.006 eV (0.3%), and more held layers by 0.03 eV (1.1%), where the percentages are of those energies' mean size. Vibrations are taken on a rigid slab, so by the reduced mass the stretch of a bond to one of its N, other than H's, can be a quarter or more too low. The film is taken to be this form of the crystal, though it may grow in another, or be amorphous.", "method": "Plane-wave PAW DFT in our DFT code. rev-vdW-DF2 made the structures and vibrations, from starts that learned potentials proposed, and r²SCAN+rVV10, optB88-vdW and RPBE are single points on those structures. optB88-vdW is close kin to rev-vdW-DF2, so their agreement shows little, and RPBE has no dispersion, so it binds large fragments too weakly. A star marks what is adsorbed. Each fragment is alone in its cell on a clean face, where a film that grows is crowded and rough. Energies are electronic, with no zero-point energy unless they say so. The slab is Ta48N48, with its lowest 56 atoms held, in a cell of 1.12 nm² by 25 Å, with a dipole correction. Its k-mesh is 2×2 shifted for structures and 3×3 shifted for energies, which are extrapolated from a Gaussian smearing of 0.2 eV. Each energy had a search for lower electronic states. rev-vdW-DF2's also tested for a magnet, and the other methods have spin only where it found one. Wavenumbers are with the slab held still, so by the reduced mass the stretch of a bond to one of its atoms is too low, by up to about half where that atom is much the lighter. Reactants and products are each at their lowest found, and apart, from runs that aren't among those timed here. Atoms count as bonded within 1.22 times the sum of their covalent radii plus 0.1 Å, and hollows of different stacking aren't told apart.", "search": "The learned potential PET-MAD began 36 scans and 80 guesses with the bonds half made, and refined the lowest. DFT tried 1 of the lowest paths, and a lower one may exist. Moves between sites and conformers are taken to be faster than the step. One calculator jumped between all these structures, which is the likely cause of any warning on its trajectory's energy.", "known_errors": ["Against 15 barriers of small molecules on Ru, Rh, Ir and NiAl, derived from measurements (three are those of functionals that match molecular beams, one of them RPBE), the mean absolute error was 0.41 eV (46% of the mean size) in rev-vdW-DF2, 0.50 (55%) in r²SCAN+rVV10, 0.35 (39%) in optB88-vdW and 0.16 (18%) in RPBE. On average rev-vdW-DF2 put the 7 from the gas 0.56 eV (77%) too low, the 5 splittings on the surface 0.29 eV (31%) too low and the 3 recombinations 0.28 eV (22%) too high. In rev-vdW-DF2, 29 differences between them of over 0.2 eV (0.87 on average) were 58% off, and 86% had the right sign. So rev-vdW-DF2 missed our pass mark (0.2 eV and 25%, with differences under 50% off and 85% right in sign). RPBE met it. Trends between faces are barely tested. No measured case had a halogen, a precursor or a large ligand, or was on Mo or a silicide.", "In all 26 whole reactions that were checked against tabulated enthalpies (of metal halides, carbonyls and RuO₄), all four methods put the way from the gaseous precursor to the film too far uphill, by a mean 1.6 to 1.9 eV a molecule (47% to 57% of the mean size). Their spread doesn't show this error, and how it's shared among the steps is unknown.", "A random 162 steps were searched again on PET-MAD alone, about three times as hard and from another seed. In rev-vdW-DF2 its top was over 0.1 eV lower (about 14% of a typical barrier) in 24, and that much higher in 11. Only 10 of the lower ones were converged saddles that lead to the products, and those were at most 0.5 eV lower.", "As a test of the program alone, VASP made r²SCAN+rVV10 single points on the same structures for 1099 steps of smaller fragments without spin. Its barriers differed from our DFT code's by a mean 0.004 eV (0.6% of their mean size), and by at most 0.03."], "outcome": "On the lowest proposed path DFT couldn't converge this step's saddle, so the barrier is only an estimate, which may be too high or too low. The top is no stationary point: DFT relaxed it with its reacting coordinates held where PET-MAD's path was highest, and with springs on any other bond within the adsorbate that was about to part. ", "in_rev-vdW-DF2": {"apart": {"Ta(NH)Cl*": "Ta to 1 N and 4 Ta; N to 2 Ta", "H*": "H to 2 Ta", "Ta(NH)*": "Ta to 1 N and 4 Ta; N to 2 Ta"}, "at_the_top": {"bonds_to_the_slab_Å": {"Ta1–N(s)": [2.02], "Ta1–Ta(s)": [2.66, 2.86, 3.25, 3.27], "Cl2–Ta(s)": [2.84, 2.88], "N3–Ta(s)": [2.15, 2.34], "H5–Ta(s)": [2.23]}, "own_bonds_Å": {"Ta1–N3": 2.03, "N3–H4": 1.03, "Cl2–H5": 1.33}, "bader_charge_e": -0.67, "bader_charges_e": {"Ta1": 0.83, "Cl2": -0.45, "N3": -1.48, "H4": 0.38, "H5": 0.05}, "work_function_eV": {"clean": 4.28, "with_it": 3.71}, "d_band_centre_of_the_bonded_atoms_when_clean_eV": 0.92, "largest_move_of_a_slab_atom_Å": 0.23, "wavenumbers_cm-1": "316i 270i 78 96 123 178 234 255 306 461 521 665 733 1887 3327", "structure_Å": "Ta1 0.00 0.00 1.18; Cl2 -1.36 -4.16 1.49; N3 -1.40 1.44 0.90; H4 -2.09 1.75 1.61; H5 -0.25 -4.08 0.76; Ta(s) 0.86 0.29 -1.31; Ta(s) -2.60 0.29 -0.75; Ta(s) -0.52 -2.25 -0.50; Ta(s) -0.46 2.77 -0.49; N(s) 1.26 -1.23 0.20; Ta(s) -2.73 -4.93 -0.89"}}, "notes": ["HCl* has no energy, as it relaxed to Cl* + H*."], "doubts": ["Some of these results are doubtful; see the notes after them."], "notes_on_the_results": {"doubts": ["No minimum was found for HCl on this face, so the barrier leaves out the products. With HCl as a gas they lie 3.70 eV above the reactants in rev-vdW-DF2, and 0.65 eV above this top, so freeing it takes at least that much more."]}, "run_times": ["a search for a fragment's poses with the learned potential PET-MAD (100 atoms): 489 s on 16 vCPUs (AMD EPYC).", "a search for a step's saddles with the learned potential PET-MAD (101 atoms): 816 s on 16 vCPUs (AMD EPYC).", "rev-vdW-DF2 search for a saddle and its ends in our DFT code, with the learned potential PET-MAD choosing the steps (101 atoms): 913 s on 16 vCPUs (Intel Xeon).", "rev-vdW-DF2 relaxation of a slab in our DFT code (96 atoms): 72 s on 16 vCPUs (AMD EPYC).", "rev-vdW-DF2 single point on a slab in our DFT code, with a search for lower electronic states, 3 runs (96 to 101 atoms): 51 to 1,028 s each on 16 vCPUs (AMD EPYC, Intel Xeon).", "r²SCAN+rVV10 single point on a slab in our DFT code, with a search for lower electronic states, 2 runs (96 to 101 atoms): 259 to 514 s each on 16 vCPUs (AMD EPYC, Intel Xeon).", "optB88-vdW single point on a slab in our DFT code, with a search for lower electronic states, 2 runs (96 to 101 atoms): 78 to 334 s each on 16 vCPUs (AMD EPYC, Intel Xeon).", "RPBE single point on a slab in our DFT code, with a search for lower electronic states, 2 runs (96 to 101 atoms): 153 to 250 s each on 16 vCPUs (Intel Xeon).", "rev-vdW-DF2 force constants of an adsorbate by finite differences in our DFT code (101 atoms): 1,341 s on 16 vCPUs (Intel Xeon)."]}